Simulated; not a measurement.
{"formula": "Y3BiS6", "space_group": "P2_1/m", "property": "electronic permittivity and Born charges", "method": {"name": "HSE06 perturbation theory, with the ions held, on the structure from r²SCAN", "program": "dft", "known_error": "In our tests of HSE06 on 19 crystals without moments, the electronic permittivity was typically 2% from the measured one, and at worst 35% too low."}, "notes": ["The indices and the reflectance, at normal incidence, hold well below the gap and above the vibrations, and the polarisability is by Clausius and Mossotti's relation. A single permittivity is a mean over directions, and the single index and the reflectance follow from the mean electronic permittivity. The principal indices are listed lowest first, and the birefringence is their spread.", "Tensors have x along a and y in the plane of a and b, and a Born tensor is that of the atom at its site's listed position, with a row for each direction of the field. An element's sites are numbered in the structure's order.", "The structure's stability wasn't tested in HSE06.", "The values leave out spin–orbit coupling.", "The remaining notes are on the crystal's structure and ground state.", "Without spin–orbit coupling, the gap in r²SCAN of a compound of Pb, Bi or Po can be far wider than the real one, as it is in PbTe and Bi₂Te₃.", "With spin–orbit coupling a gap in r²SCAN is usually too narrow, so it needn't be nearer the real one than the gap without."], "caution": "Some of these results are doubtful; see the notes after them.", "structure": {"cell": {"a": 11.159, "b": 4.013, "c": 11.349, "beta": 108.99}, "sites": [["Y", "2e", 0.0684, 0.25, 0.1665], ["Y", "2e", 0.3387, 0.25, 0.9179], ["Y", "2e", 0.8288, 0.25, 0.5026], ["Bi", "2e", 0.472, 0.25, 0.3146], ["S", "2e", 0.0188, 0.25, 0.3855], ["S", "2e", 0.1027, 0.25, 0.9366], ["S", "2e", 0.3868, 0.25, 0.5341], ["S", "2e", 0.581, 0.25, 0.9098], ["S", "2e", 0.6949, 0.25, 0.2535], ["S", "2e", 0.7668, 0.25, 0.7218]], "relaxed_in": "r²SCAN", "starting_structure": "a calculated one from the Alexandria database"}, "values": {"electronic_permittivity": 7.09, "refractive_index": 2.66, "principal_refractive_indices": [2.557, 2.712, 2.715], "birefringence": 0.158, "reflectance_below_the_gap": 0.206, "electronic_polarisability_Å3_per_formula_unit": 38.4, "electronic_permittivity_tensor": [[6.78, 0, -0.38], [0, 7.36, 0], [-0.38, 0, 7.13]], "born_charges_e": [{"site": "Y1", "mean": 4.03, "tensor": [[3.26, 0, 0.55], [0, 4.19, 0], [0.31, 0, 4.64]]}, {"site": "Y2", "mean": 4.04, "tensor": [[3.87, 0, -0.77], [0, 4.14, 0], [-0.17, 0, 4.11]]}, {"site": "Y3", "mean": 3.72, "tensor": [[4.29, 0, 0.1], [0, 3.63, 0], [0.33, 0, 3.23]]}, {"site": "Bi", "mean": 5.23, "tensor": [[4.55, 0, -1.06], [0, 5.94, 0], [-1.2, 0, 5.19]]}, {"site": "S1", "mean": -2.5, "tensor": [[-2.89, 0, 0.46], [0, -2.4, 0], [0.35, 0, -2.21]]}, {"site": "S2", "mean": -2.8, "tensor": [[-3.43, 0, -0.1], [0, -2.32, 0], [-0.1, 0, -2.63]]}, {"site": "S3", "mean": -2.88, "tensor": [[-2.23, 0, 0.25], [0, -3.9, 0], [-0.11, 0, -2.5]]}, {"site": "S4", "mean": -3.06, "tensor": [[-1.84, 0, 0.38], [0, -3.5, 0], [0.14, 0, -3.84]]}, {"site": "S5", "mean": -2.77, "tensor": [[-2.5, 0, 0.72], [0, -2.3, 0], [0.8, 0, -3.5]]}, {"site": "S6", "mean": -3.01, "tensor": [[-3.07, 0, -0.53], [0, -3.47, 0], [-0.34, 0, -2.49]]}]}, "ground_state": {"method": "r²SCAN", "program": "dft", "energy_above_hull_meV_per_atom": 24, "magnetic_order": "none"}, "notes_on_the_results": {"notes": ["Those differ slightly, which adds to the error of any difference between the runs, and can by itself fail a check.", "The field's k-mesh was a little too coarse. So HSE06's response is corrected by two thirds of the change that r²SCAN shows from that mesh to a converged one, since HSE06's electronic permittivity changed by about that share in our tests. Uncorrected, the mean electronic permittivity is 6.98."]}, "run_times": {"this_property": ["HSE06 single point (20 atoms, 15 k-points): 24 s on 16 vCPUs (AMD EPYC).", "HSE06 DFPT permittivity and Born charges with their ground state (20 atoms, 15 k-points): 14 min on 32 vCPUs (AMD EPYC).", "r²SCAN DFPT permittivity and Born charges with their ground state (20 atoms, 15 k-points): 96 s on 16 vCPUs (AMD EPYC).", "r²SCAN DFPT permittivity and Born charges with their ground state (20 atoms, 36 k-points, further k-points of its own for the field's response): 72 s on 4 vCPUs (Intel Xeon 6975P-C).", "Together these used 8.0 vCPU-hours."]}}